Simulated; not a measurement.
{"formula": "Sr2Pt2Au", "space_group": "Immm", "property": "orbital make-up of the electronic states", "method": {"name": "r²SCAN, with Löwdin's projections of the states", "program": "our DFT code", "known_error": "In our tests on 61 crystals, our DFT code and VASP agreed within 0.05 eV on a centre and 1 point on a share nine times in ten, but another choice of orbitals often changes a share by 10 to 60% of itself, and typically moves a centre by 0.1 eV, or by 0.3 for an early metal's d and 0.7 for a metal's p."}, "notes": ["Our DFT code projects the states on free atoms' orbitals, made orthogonal by Löwdin's method, and our own script averages over energy, so counts and shares are approximate.", "A shell's centre is the mean energy of the middle 80% of its filled states, over all its element's atoms, and its marks are the means around their 10% and 90% points. Its count includes its share of the bonds, so a formally empty shell has one too.", "Energies are from the Fermi level, and states are counted down to −12 eV. A shell may have gaps between its marks, so its centre is a mean and needn't be a level. Weight in a distant band can pull a mark far out, and the centre too.", "Densities of states are of both spins, and are converged to about 5%, except beside narrow peaks and in dips. Those at the Fermi level are averaged over about 0.1 eV, so beside a steep edge they take in its tail.", "The rest of the states lies in shells that aren't named, such as most elements' outer s, or in no orbital, as between the atoms. Most metals' empty p shells aren't projected on, so their neighbours' counts and shares take in part of that weight.", "The empty d shell of Sr is projected on for the shares, and not for the counts.", "The d shell of Sr is wide enough to take in part of the neighbours' states, so its weight at the Fermi level can be too high.", "These states are calculated without spin–orbit coupling, which would split Au 5d and Pt 5d."], "structure": {"cell": {"a": 4.663, "b": 5.693, "c": 8.964}, "sites": [["Sr", "4i", 0, 0, 0.3022], ["Pt", "4g", 0, 0.2646, 0], ["Au", "2b", 0, 0.5, 0.5]], "relaxed_in": "r²SCAN", "starting_structure": "a calculated one from the Alexandria database"}, "values": {"filled_shells": {"Pt 5d": {"electrons_per_atom": 9.4, "centre_eV": -2.85, "lower_mark_eV": -4.6, "upper_mark_eV": -1.4}, "Au 5d": {"electrons_per_atom": 9.8, "centre_eV": -4.63, "lower_mark_eV": -5.5, "upper_mark_eV": -2.6}}, "states_at_the_fermi_level_per_eV_per_atom": 0.32, "mean_states_per_eV_per_atom_in_ranges_from_the_fermi_level": {"−1.5 to 0 eV": 0.44, "−0.3 to 0 eV": 0.31, "0 to 0.3 eV": 0.34, "0 to 1.5 eV": 0.48}, "shares_at_the_fermi_level_percent": {"Pt 5d": 30, "Sr 4d": 27, "Au 5d": 6, "the rest": 36}, "states_at_the_fermi_level_per_eV_per_atom_of_its_element": {"Sr 4d": 0.22, "Pt 5d": 0.24, "Au 5d": 0.1}}, "ground_state": {"method": "r²SCAN", "program": "our DFT code", "energy_above_hull_meV_per_atom": 18, "magnetic_order": "none"}, "notes_on_the_results": {"notes": ["Within 1.5 eV of the Fermi level the density of states, per eV and atom and averaged over about 0.1 eV, is highest (1.03) at the lower end of that range. Within 1.5 eV of the Fermi level it is lowest (0.23) at −0.65 eV."]}, "run_times": {"this_property": ["Our DFT code, r²SCAN single point with density of states, 2 runs (5 atoms, 9×9×9 k-mesh, 16×16×16 k-mesh for the density of states): 19 to 23 s each on 16 vCPUs (AMD EPYC).", "Of these, the runs added for the analysis of the shells (methods run: r²SCAN) used 6.1 vCPU-minutes.", "Of these, the runs added for the analysis of the Fermi level (methods run: r²SCAN) used 5.1 vCPU-minutes.", "A calculation may also rest on runs that weren't added for it."]}}